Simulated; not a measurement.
{"formula": "Cs3CoBr5", "space_group": "I4/mcm", "property": "band gap and magnetic moments under pressure", "method": {"name": "r²SCAN+U+rVV10 (U = 2.3 eV on Co), from cells of slightly less and more volume with the shape and atoms relaxed, at 0 K", "program": "dft", "known_error": "In our tests of r²SCAN on nine mostly stiff crystals without moments, the gap's dE/d ln V was on average 1.0 eV from the measured one and its dE/dP 7 meV per GPa, though a soft crystal's error per GPa can be many times that, and those tests say nothing of a magnet's slopes."}, "notes": ["The remaining notes are on the crystal's structure and ground state.", "In our tests on five chlorides and bromides, the gap in r²SCAN with a U was up to 1.5 eV too narrow.", "r²SCAN+U+rVV10 can choose the wrong magnetic order, or give one to a crystal that really has none."], "caution": "Some of these results are doubtful; see the notes after them.", "values": {"gap_slope_with_pressure_meV_per_GPa": -64.9, "gap_slope_with_log_volume_eV": 0.93, "least_direct_gap_slope_with_log_volume_eV": 0.81, "log_moment_slope_with_log_volume": 0.0, "hydrostatic_bulk_modulus_GPa": 14.3}, "structure": {"cell": {"a": 9.471, "c": 15.133}, "sites": [["Cs", "4a", 0, 0, 0.25], ["Cs", "8h", 0.1577, 0.6577, 0], ["Co", "4b", 0, 0.5, 0.25], ["Br", "4c", 0, 0, 0], ["Br", "16l", 0.1453, 0.6453, 0.3437]], "relaxed_in": "r²SCAN+U+rVV10 (U = 2.3 eV on Co)", "starting_structure": "a measured one from the Crystallography Open Database"}, "ground_state": {"method": "r²SCAN+U+rVV10", "program": "dft", "energy_above_hull_meV_per_atom": 0, "band_gap_eV": 3.09, "magnetic_order": "ferromagnetic", "kind_of_order_is_decided_in_this_method": false}, "notes_on_the_results": {"notes": ["With 2% less and more volume (steps of 0.02 in ln V), and the shape and atoms relaxed, in the same magnetic order, the pressure changes by +0.30 and −0.27 GPa, which is a bulk modulus of 14.3 GPa. Each 1% of volume changes a by 0.40% and c by 0.21%.", "The r²SCAN+U+rVV10 gap changes by −19 meV when squeezed and by +18 meV when stretched, so dE/d ln V is 0.93 eV and dE/dP is −64.9 meV per GPa.", "The least direct gap changes by −17 meV when squeezed and by +16 meV when stretched, so its dE/d ln V is 0.81 eV and its dE/dP is −56.6 meV per GPa.", "The integral of the spin density's size, which is 0.34 μB per atom, changes by 0.00% when squeezed and by 0.00% when stretched, so d ln m/d ln V is 0.00. The net moment doesn't change.", "A slope of under 1 eV in the volume is within the method's error, so even its sign is unsure.", "The remaining notes are on the crystal's structure and ground state.", "The magnetic order is undecided, since the lowest states are too close to rank with confidence.", "The gap depends on the order: in r²SCAN+U+rVV10 and on the same k-points, another state, with opposed spins and no net moment, has a gap that is 0.08 eV wider."]}, "run_times": {"this_property": ["r²SCAN+U+rVV10 relaxation in a fixed cell, 5 runs (18 atoms, 75 k-points, spin-polarised): from 16 s (1 step) to 31 s (3 steps) on 16 vCPUs (AMD EPYC), summing to 1.8 min.", "r²SCAN+U+rVV10 single point with band energies, 3 runs (18 atoms, 75 k-points, bands at 27 k-points, spin-polarised): 26 to 30 s each on 16 vCPUs (AMD EPYC), summing to 83 s.", "Together these used 51 vCPU-minutes."]}}